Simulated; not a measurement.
{"formula": "CsCuScTe3", "space_group": "P2_1/m", "property": "relaxed structure and formation energy", "method": {"name": "r²SCAN+rVV10", "program": "dft"}, "notes": ["A learned potential took the relaxation's first steps, and DFT finished it. No distortion of lower symmetry was looked for, except any that an order of spins or orbitals brings, so the crystal may be unstable against one.", "The values with spin–orbit coupling rest on a further run, with no atom moved. All the others leave it out.", "The hull is built from a list of measured and predicted phases of these elements, in the same method. Most of those were relaxed by a learned potential and then loosely by DFT, which in a few left the potential's cell as it was.", "In our tests the cohesive energies of 22 transition metals missed by 0.4 eV per atom on average, and a compound carries its elements' errors in proportion.", "The states at the Fermi level are averaged over about 0.1 eV.", "A label such as Te1 counts that element's sites, in the structure's order.", "The formation energy is relative to bcc Cs, fcc Cu, hcp Sc (ferromagnetic in r²SCAN+rVV10, unlike the real metal; the moments lower that metal by about 40 meV per Sc atom) and trigonal Te.", "Our list of phases has no other structure of this formula, so none was compared."], "values": {"formation_energy_eV_per_atom": -1.017, "energy_above_hull_meV_per_atom": 17, "cohesive_energy_eV_per_atom": 3.79, "band_gap_eV": 0.0, "states_at_fermi_level_per_eV_per_atom": 0.35, "unenhanced_sommerfeld_coefficient_mJ_per_K2_per_mol_of_atoms": 0.82, "density_g_per_cm3": 5.23, "volume_Å3_per_atom": 33.04, "magnetic_order": "none", "formation_energy_with_spin_orbit_eV_per_atom": -1.017, "band_gap_with_spin_orbit_eV": 0.0, "states_at_fermi_level_with_spin_orbit_per_eV_per_atom": 0.36, "dimensions_of_bonding": 3, "is_polar": false, "nearest_neighbours_Å": {"Cu–Te": 2.59, "Sc–Te": 2.89, "Cs–Te": 3.77}, "neighbours": {"Cs": "7 Te at 3.77 to 3.83 Å", "Cu": "4 Te (1 at 2.59, 1 at 2.60 and 2 at 2.61 Å) and 2 Cu at 2.78 Å [CuTe₄ tetrahedron, angles 103 to 115°]", "Sc": "6 Te at 2.89 to 2.94 Å [ScTe₆ octahedron, angles 83 to 94°]", "Te1": "1 Cu at 2.59 Å, 2 Sc at 2.89 Å and 3 Cs (2 at 3.80 and 1 at 3.83 Å)", "Te2": "3 Sc (1 at 2.91 and 2 at 2.93 Å) and 2 Cs at 3.77 Å", "Te3": "3 Cu (1 at 2.60 and 2 at 2.61 Å), 1 Sc at 2.94 Å and 2 Cs at 3.82 Å"}, "shortest_distances_of_other_pairs_Å": {"Cu–Sc": 3.45}, "lowest_mixture_of_other_formulas": [{"formula": "CsCuSc2Te4", "space_group": "C2/m", "share_of_atoms": 0.667, "formation_energy_eV_per_atom": -1.24, "structure_is_by_analogy": true}, {"formula": "CsCu3Te3", "space_group": "Pm-3n", "share_of_atoms": 0.194, "formation_energy_eV_per_atom": -0.407, "structure_is_from": "Alexandria"}, {"formula": "Cs2Te3", "space_group": "Cmc2_1", "share_of_atoms": 0.139, "formation_energy_eV_per_atom": -0.924, "structure_is_from": "the Materials Project"}], "energy_above_that_mixture_meV_per_atom": 17}, "structure": {"cell": {"a": 10.261, "b": 4.082, "c": 10.623, "beta": 116.99}, "sites": [["Cs", "2e", 0.2214, 0.25, 0.2473], ["Cu", "2e", 0.0774, 0.25, 0.5928], ["Sc", "2e", 0.6757, 0.25, 0.146], ["Te", "2e", 0.1245, 0.25, 0.8543], ["Te", "2e", 0.5212, 0.25, 0.8392], ["Te", "2e", 0.7936, 0.25, 0.455]], "relaxed_in": "r²SCAN+rVV10", "before_relaxation": {"source": "a calculated one from the Alexandria database", "space_group": "P2_1/m", "cell": {"a": 10.344, "b": 4.158, "c": 10.84, "beta": 117.82}, "sites": [["Cs", "2e", 0.2204, 0.25, 0.2464], ["Cu", "2e", 0.0801, 0.25, 0.5933], ["Sc", "2e", 0.6745, 0.25, 0.1474], ["Te", "2e", 0.1286, 0.25, 0.8531], ["Te", "2e", 0.5231, 0.25, 0.8424], ["Te", "2e", 0.7928, 0.25, 0.4546]]}}, "notes_on_the_results": {"notes": ["Through its 4 Te, Cu shares edges with 2 Cu and 2 Sc, and corners with 2 Cu (Cu–Te–Cu 103°) and 1 Sc. Through its 6 Te, Sc shares edges with 2 Cu and 4 Sc, and a corner with 1 Cu. That count leaves out Cs.", "No lower state came from starting with parallel or opposed spins. The first, coarse run had moments, which died in the relaxation."], "on_the_method": {"known_error": "On compounds with a large volume per atom in our tests, it missed measured formation enthalpies by 0.06 eV per atom and volumes by 1.7% on average. Its competing phases and elements may have used any of our builds. Put on one zero, their energies agreed within 0.13 meV per atom in nine of ten, but about one magnetic run in fifty ended in another state."}}, "run_times": {"relaxation_and_ground_state": ["The learned potential PET-MAD, first guess at the structure, which DFT may not use (12 atoms): 10 s on 4 vCPUs (AMD EPYC).", "r²SCAN+rVV10 single point (12 atoms, 24 k-points, spin-polarised): 38 s on 4 vCPUs (Intel Xeon).", "r²SCAN+rVV10 single point, 10 runs: from 5 s (12 atoms, 80 k-points, light settings) to 66 s (24 atoms, 48 k-points, spin-polarised, light settings) on 16 vCPUs, summing to 3.3 min.", "r²SCAN+rVV10 relaxation, 2 runs (12 atoms, 100 k-points, spin-polarised, 6 steps): 21 to 47 s each on 16 vCPUs.", "r²SCAN+rVV10 single point with band energies (12 atoms, 120 k-points, bands at 154 k-points): 29 s on 16 vCPUs (Intel Xeon).", "r²SCAN+rVV10 single point with density of states (12 atoms, 63 k-points, 504-point k-mesh for the density of states): 7 s on 16 vCPUs (AMD EPYC).", "r²SCAN+rVV10+SOC single point with density of states (12 atoms, 63 k-points, 504-point k-mesh for the density of states): 57 s on 16 vCPUs (AMD EPYC).", "Together these used 99 vCPU-minutes."]}}